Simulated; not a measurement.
{"formula": "CsK2OCl", "space_group": "P4/mmm", "property": "effective masses", "method": {"name": "r²SCAN+rVV10 without spin–orbit coupling or phonons, as the bare bands' conductivity masses, averaged over each edge's carriers at 300 K", "program": "The DFT code and BoltzTraP2 26.3.1"}, "notes": ["A carrier's mass is the harmonic mean over directions.", "The distance to the next band is the least at one k-point, among the states within 0.1 eV of the edge."], "caution": "Some of these results are doubtful; see the notes after them.", "structure": {"cell": {"a": 5.139, "c": 5.696}, "sites": [["Cs", "1a", 0, 0, 0], ["K", "2e", 0, 0.5, 0.5], ["O", "1b", 0, 0, 0.5], ["Cl", "1c", 0.5, 0.5, 0]], "relaxed_in": "r²SCAN+rVV10", "starting_structure": "a calculated one from the Alexandria database"}, "values": {"electron_mass_mₑ": 0.45, "electron_masses_by_direction_mₑ": {"in the ab plane": 0.46, "along c": 0.42}, "electron_density_of_states_mass_mₑ": 0.44, "effective_density_of_conduction_states_at_300_K_per_cm3": 7.3e+18, "conduction_bottom_at": "Γ", "distance_to_the_next_conduction_band_eV": 1.12, "hole_mass_mₑ": 0.99, "hole_masses_by_direction_mₑ": {"in the ab plane": 15, "along c": 0.35}, "hole_density_of_states_mass_mₑ": 3.3, "effective_density_of_valence_states_at_300_K_per_cm3": 1.5e+20, "valence_top_at": "Γ", "distance_to_the_next_valence_band_eV": 0.35}, "ground_state": {"method": "r²SCAN+rVV10", "program": "dft", "energy_above_hull_meV_per_atom": 90, "magnetic_order": "none"}, "notes_on_the_results": {"notes": ["The gap of these bands, 0.83 eV, is well under HSE06's with spin–orbit coupling, 1.74, so their edges may be other states than the real ones, or have other shapes.", "The remaining notes are on the crystal's structure and ground state.", "At its size, the gap in r²SCAN+rVV10 is typically 20 to 40% too narrow, by our tests, and can be under half the real one."], "on_the_method": {"known_error": "These bands' gap is far from HSE06's, which our tests don't cover, and a light band's mass can then be off by a factor of two or more."}}, "run_times": {"this_property": ["r²SCAN+rVV10 single point with band energies, 2 runs (5 atoms, 150 k-points): 12 s (bands at 122 k-points) and 14 s (bands at 45 k-points) on 4 vCPUs (Intel Xeon).", "r²SCAN+rVV10 single point with band energies, 4 runs (5 atoms, 150 k-points): from 7 s (bands at 320 k-points) to 9 s (bands at 249 k-points) on 16 vCPUs (Intel Xeon), summing to 31 s.", "BoltzTraP2, band interpolation and Boltzmann transport (5 atoms, 4 bands, 641 irreducible k-points): 16 s on 4 vCPUs (Intel Xeon).", "Together these used 11 vCPU-minutes."]}}